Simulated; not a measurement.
{"formula": "Na2Tl2PdO6", "space_group": "C2/m", "property": "relaxed structure and formation energy", "method": {"name": "r²SCAN", "program": "our DFT code", "known_error": "On oxides and halides in our tests, it missed measured formation enthalpies by 0.07 eV per atom and volumes by 1% on average. Its competing phases and elements may have used any of our builds. Put on one zero, their energies agreed within 0.13 meV per atom in nine of ten, but about one magnetic run in fifty ended in another state."}, "notes": ["A learned potential took the relaxation's first steps, and DFT finished it. No distortion of lower symmetry was looked for, except any that an order of spins or orbitals brings, so the crystal may be unstable against one.", "The values with spin–orbit coupling rest on a further run, with no atom moved. All the others leave it out. In our tests on six compounds, our DFT code and VASP differed by 0.01 eV per atom on average in the coupling's effect on the formation energy.", "The hull is built from a list of measured and predicted phases of these elements, in the same method. Most of those were relaxed by a learned potential and then loosely by DFT, which in a few left the potential's cell as it was.", "In our tests the cohesive energies of 22 transition metals missed by 0.4 eV per atom on average, and a compound carries its elements' errors in proportion.", "Without spin–orbit coupling, which lowers free atoms of Tl, Pb, Bi and Po, the cohesive energy is too high.", "A label such as O1 counts that element's sites, in the structure's order.", "The formation energy is relative to bcc Na, hcp Tl, fcc Pd (ferromagnetic in r²SCAN, unlike the real metal; the moments lower that metal by about 10 meV per Pd atom) and O₂ molecules.", "Our list of phases has no other structure of this formula, so none was compared.", "In our tests on compounds of Rh, Ir, Pd, Pt or Au with oxygen or a halogen, the gap in r²SCAN was typically 30 to 50% narrower than HSE06's, which may itself be too wide."], "structure": {"cell": {"a": 5.751, "b": 9.724, "c": 5.753, "beta": 107.82}, "sites": [["Na", "4g", 0, 0.1584, 0], ["Tl", "4h", 0, 0.3361, 0.5], ["Pd", "2c", 0, 0, 0.5], ["O", "4i", 0.2282, 0, 0.2986], ["O", "8j", 0.2064, 0.1515, 0.7037]], "relaxed_in": "r²SCAN", "before_relaxation": {"source": "a calculated one from the Alexandria database", "space_group": "C2/m", "cell": {"a": 5.832, "b": 9.889, "c": 5.855, "beta": 107.12}, "sites": [["Na", "4g", 0, 0.1556, 0], ["Tl", "4h", 0, 0.3359, 0.5], ["Pd", "2c", 0, 0, 0.5], ["O", "4i", 0.2307, 0, 0.2993], ["O", "8j", 0.2038, 0.1513, 0.7022]]}}, "values": {"formation_energy_eV_per_atom": -1.021, "energy_above_hull_meV_per_atom": 37, "cohesive_energy_eV_per_atom": 3.52, "band_gap_eV": 1.77, "gap_is_direct": false, "least_direct_gap_eV": 1.94, "density_g_per_cm3": 7.12, "volume_Å3_per_atom": 13.92, "magnetic_order": "none", "formation_energy_with_spin_orbit_eV_per_atom": -1.006, "band_gap_with_spin_orbit_eV": 1.77, "least_direct_gap_with_spin_orbit_eV": 1.94, "dimensions_of_bonding": 3, "is_polar": false, "nearest_neighbours_Å": {"Pd–O": 2.0, "Tl–O": 2.27, "Na–O": 2.36}, "neighbours": {"Na": "6 O (2 at 2.36, 2 at 2.38 and 2 at 2.72 Å) [NaO₆ octahedron, uneven bonds, angles 75 to 102°]", "Tl": "6 O (2 at 2.27, 2 at 2.28 and 2 at 2.33 Å) [TlO₆ octahedron, angles 74 to 101°]", "Pd": "6 O (2 at 2.00 and 4 at 2.03 Å) [PdO₆ octahedron, angles 87 to 93°]", "O1": "1 Pd at 2.00 Å, 2 Tl at 2.28 Å and 2 Na at 2.38 Å", "O2": "1 Pd at 2.03 Å, 2 Tl at 2.27 and 2.33 Å and 2 Na at 2.36 and 2.72 Å"}, "shortest_distances_of_other_pairs_Å": {"Na–Na": 3.08, "Tl–Tl": 3.19, "Na–Pd": 3.26, "Tl–Pd": 3.27, "Na–Tl": 3.36}, "lowest_mixture_of_other_formulas": [{"formula": "Na3Tl3PdO8", "space_group": "R-3m", "share_of_atoms": 0.779, "formation_energy_eV_per_atom": -1.099, "structure_is_from": "Alexandria"}, {"formula": "Tl2Pd2O7", "space_group": "Fd-3m", "share_of_atoms": 0.143, "formation_energy_eV_per_atom": -0.725, "structure_is_by_analogy": true}, {"formula": "Na2PdO3", "space_group": "Fddd", "share_of_atoms": 0.078, "formation_energy_eV_per_atom": -1.252, "structure_is_by_analogy": true}], "energy_above_that_mixture_meV_per_atom": 37}, "notes_on_the_results": {"notes": ["Through its 6 O, Na shares edges with 3 Na, 4 Tl and 2 Pd, and corners with 4 Tl and 2 Pd. Through its 6 O, Tl shares edges with 4 Na, 3 Tl and 3 Pd, and corners with 4 Na. Through its 6 O, Pd shares edges with 4 Na and 6 Tl, and corners with 4 Na.", "No moments survive from a start with parallel spins.", "The band gap is indirect, from the zone-boundary point k = (0.5, 0.5, −0.5) to Γ. The least direct gap lies at Γ. Here k is in the reciprocal axes of the conventional cell."]}, "run_times": {"relaxation_and_ground_state": ["The learned potential PET-MAD, first guess at the structure, which DFT may not use (11 atoms): 7 s on 4 vCPUs (AMD EPYC).", "Our DFT code, r²SCAN single point, 3 runs (11 atoms): from 8 s (36 k-points) to 28 s (256 k-points) on 4 vCPUs (Intel Xeon), summing to 55 s.", "Our DFT code, r²SCAN relaxation (11 atoms, 63 k-points, 6 steps): 25 s on 4 vCPUs (Intel Xeon).", "Our DFT code, r²SCAN single point with band energies (11 atoms, 63 k-points, bands at 135 k-points): 9 s on 16 vCPUs (Intel Xeon).", "Our DFT code, r²SCAN single point with band energies (11 atoms, 63 k-points, bands at 27 k-points): 11 s on 4 vCPUs (Intel Xeon).", "Our DFT code, r²SCAN+SOC single point with band energies (11 atoms, 36 k-points, bands at 9 k-points): 7 s on 16 vCPUs (Intel Xeon).", "Together these used 11 vCPU-minutes."]}}